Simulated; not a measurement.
{"formula": "RbAcPd2H6", "space_group": "C2/c", "property": "relaxed structure and formation energy", "method": {"name": "r²SCAN", "program": "dft", "known_error": "On compounds other than oxides and halides in our tests, it missed measured formation enthalpies by 0.06 eV per atom and volumes by 1.6% on average."}, "notes": ["The values with spin–orbit coupling rest on a further run, with no atom moved. All the others leave it out.", "The hull is built from a list of measured and predicted phases of these elements, in the same method. Most of those were relaxed by a learned potential and then loosely by DFT, which in a few left the potential's cell as it was.", "In our tests the cohesive energies of 22 transition metals missed by 0.4 eV per atom on average, and a compound carries its elements' errors in proportion.", "The formation energy leaves out zero-point energy, which matters with so much hydrogen.", "A label such as H1 counts that element's sites, in the structure's order.", "The formation energy is relative to bcc Rb, fcc Ac, fcc Pd (ferromagnetic in r²SCAN, unlike the real metal; the moments lower that metal by about 10 meV per Pd atom) and H₂ molecules.", "Our list of phases has no other structure of this formula, so none was compared.", "Actinium has no stable isotope, so this crystal is radioactive.", "The gap in r²SCAN is typically 20 to 30% too narrow, by our tests."], "values": {"formation_energy_eV_per_atom": -0.401, "energy_above_hull_meV_per_atom": 61, "cohesive_energy_eV_per_atom": 3.05, "band_gap_eV": 1.2, "gap_is_direct": false, "least_direct_gap_eV": 1.3, "density_g_per_cm3": 5.15, "volume_Å3_per_atom": 17.13, "magnetic_order": "none", "formation_energy_with_spin_orbit_eV_per_atom": -0.4, "band_gap_with_spin_orbit_eV": 1.19, "least_direct_gap_with_spin_orbit_eV": 1.3, "dimensions_of_bonding": 3, "is_polar": false, "nearest_neighbours_Å": {"Pd–H": 1.71, "Ac–H": 2.56, "Rb–H": 2.85}, "neighbours": {"Rb": "6 H (2 at 2.85, 2 at 2.93 and 2 at 2.99 Å)", "Ac": "8 H at 2.56 to 2.74 Å and 4 Pd (2 at 3.00 and 2 at 3.34 Å)", "Pd": "4 H at 1.71 to 1.78 Å, 1 Pd at 2.81 Å and 2 Ac at 3.00 and 3.34 Å [PdH₄ square, angles 74 to 98°]", "H1": "1 Pd at 1.73 Å, 2 Ac at 2.61 and 2.74 Å and 1 Rb at 2.93 Å", "H2": "2 Pd at 1.74 and 1.78 Å (106° apart), 1 Ac at 2.67 Å and 1 Rb at 2.99 Å", "H3": "1 Pd at 1.71 Å, 1 Ac at 2.56 Å and 1 Rb at 2.85 Å"}, "shortest_distances_of_other_pairs_Å": {"Rb–Pd": 3.4}, "lowest_mixture_of_other_formulas": [{"formula": "AcPdH4", "space_group": "Cmcm", "share_of_atoms": 0.525, "formation_energy_eV_per_atom": -0.556, "structure_is_by_analogy": true}, {"formula": "Rb2PdH4", "space_group": "P4_2/mnm", "share_of_atoms": 0.35, "formation_energy_eV_per_atom": -0.344, "structure_is_from": "the Materials Project"}, {"formula": "AcPd5H6", "space_group": "P-1", "share_of_atoms": 0.1, "formation_energy_eV_per_atom": -0.343, "structure_is_by_analogy": true}, {"formula": "AcPd5", "space_group": "P6/mmm", "share_of_atoms": 0.025, "formation_energy_eV_per_atom": -0.606, "structure_is_by_analogy": true}], "energy_above_that_mixture_meV_per_atom": 61}, "structure": {"cell": {"a": 9.607, "b": 9.099, "c": 8.501, "beta": 112.79}, "sites": [["Rb", "4e", 0, 0.0755, 0.25], ["Ac", "4e", 0, 0.5593, 0.25], ["Pd", "8f", 0.1836, 0.3227, 0.0994], ["H", "8f", 0.0082, 0.3393, 0.4501], ["H", "8f", 0.1442, 0.2037, 0.9206], ["H", "8f", 0.2458, 0.4322, 0.276]], "relaxed_in": "r²SCAN", "before_relaxation": {"source": "a calculated one from the Alexandria database", "space_group": "C2/c", "cell": {"a": 9.583, "b": 9.102, "c": 8.469, "beta": 113.53}, "sites": [["Rb", "4e", 0, 0.0755, 0.25], ["Ac", "4e", 0, 0.5575, 0.25], ["Pd", "8f", 0.1847, 0.3222, 0.1022], ["H", "8f", 0.0104, 0.3381, 0.452], ["H", "8f", 0.1412, 0.2031, 0.9189], ["H", "8f", 0.2493, 0.4311, 0.2828]]}}, "notes_on_the_results": {"notes": ["DFT reaches this structure both by itself and after a learned potential has taken the relaxation's first steps. No distortion of lower symmetry was looked for, except any that an order of spins or orbitals brings, so the crystal may be unstable against one.", "Through its 8 H, Ac shares edges with 2 Ac and 4 Pd, and corners with 2 Pd. Through its 4 H, Pd shares edges with 2 Ac and 1 Pd, and a corner with 1 Ac. That count leaves out Rb.", "No moments survive from a start with parallel spins.", "The band gap is indirect, from the zone-boundary point k = (0.5, 0.5, −0.5) to the zone-boundary point k = (0, 1, 0). The least direct gap lies at a point near k = (0.55, 0, 0.13). Here k is in the reciprocal axes of the conventional cell."]}, "run_times": {"relaxation_and_ground_state": ["The learned potential PET-MAD, first guess at the structure, which DFT may not use (20 atoms): 16 s on 4 vCPUs (AMD EPYC).", "r²SCAN single point, 3 runs (20 atoms): from 13 s (18 k-points) to 44 s (32 k-points, spin-polarised) on 4 vCPUs (Intel Xeon), summing to 98 s.", "r²SCAN single point (20 atoms, 147 k-points): 18 s on 16 vCPUs (Intel Xeon).", "r²SCAN relaxation, 2 runs (20 atoms): 24 s (18 k-points, 5 steps) and 1.8 min (64 k-points, 12 steps) on 16 vCPUs (Intel Xeon).", "r²SCAN single point with band energies, 2 runs (20 atoms, 32 k-points): 10 s (bands at 51 k-points) and 40 s (bands at 89 k-points) on 16 vCPUs (Intel Xeon).", "r²SCAN single point with band energies (20 atoms, 32 k-points, bands at 15 k-points): 25 s on 4 vCPUs (Intel Xeon).", "r²SCAN+SOC single point with band energies (20 atoms, 18 k-points, bands at 11 k-points): 63 s on 16 vCPUs (Intel Xeon).", "Together these used 79 vCPU-minutes."]}}